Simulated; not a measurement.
{"formula": "LiGaSnSe4", "space_group": "I-4", "property": "spin–orbit splittings at the band edges", "method": {"name": "r²SCAN with spin–orbit coupling", "program": "dft", "known_error": "In our tests on 11 semiconductors with no atom heavier than tellurium, r²SCAN's split-off energies were typically 5% under the measured ones (in Carrier and Wei, arXiv:cond-mat/0403409), while its gaps are usually too narrow, and its spin splittings have had only one test against measurement (Sakano et al., arXiv:1205.3005)."}, "notes": ["The bands, and so the gap, were made self-consistent with spin–orbit coupling, with no atom moved.", "Coordinates of k are in the reciprocal axes of the conventional cell.", "The remaining notes are on the crystal's structure and ground state.", "The gap in r²SCAN+rVV10 is typically 20 to 30% too narrow, by our tests.", "With spin–orbit coupling a gap in r²SCAN+rVV10 is usually too narrow, so it needn't be nearer the real one than the gap without."], "values": {"r²SCAN_gap_without_the_coupling_eV": 2.14, "r²SCAN_gap_with_the_coupling_eV": 2.02, "valence_top_at": "near k = (0.04, 0.02, 0.02)", "conduction_bottom_at": "Γ", "valence_spin_splitting_meV": 31, "conduction_spin_splitting_meV": 0, "conduction_spin_splitting_coefficient_α_eV_Å": "under 0.05"}, "structure": {"cell": {"a": 5.821, "c": 10.772}, "sites": [["Li", "2a", 0, 0, 0], ["Ga", "2c", 0, 0.5, 0.25], ["Sn", "2b", 0, 0, 0.5], ["Se", "8g", 0.245, 0.2547, 0.639]], "relaxed_in": "r²SCAN+rVV10", "starting_structure": "a calculated one, made by putting other elements into a structure from the Materials Project or the Crystallography Open Database and relaxing it with the learned potential PET-OMat"}, "ground_state": {"method": "r²SCAN+rVV10", "program": "dft", "energy_above_hull_meV_per_atom": 25, "magnetic_order": "none"}, "notes_on_the_results": {"notes": ["Without the coupling, neither edge is a threefold level that lies clear of the other bands, so no split-off energy is given.", "Spins at the valence edge: the band's two branches lie 31 meV apart. The edge lies 0.052 Å⁻¹ from Γ, where time reversal makes them meet, and 9.4 meV higher than the band there. At Γ the level is fourfold, or nearly, so no one linear coefficient describes it. In the directions that were tried, a step of 0.004 Å⁻¹ parts the two levels nearest the gap as an α of up to 0.11 eV Å would, which doesn't count.", "Spins at the conduction edge: the band's two branches lie within 1 meV of each other. Near Γ they have no splitting that is linear in k, or one with a coefficient under 0.05 eV Å. The fit gives about 0.038, which is too small to be resolved here."]}, "run_times": {"this_property": ["r²SCAN single point, 2 runs (7 atoms): 7 s (4×4×4 k-mesh) and 9 s (200 k-points) on 4 vCPUs (Intel Xeon 6975P-C).", "r²SCAN single point with band energies, 4 runs (7 atoms, 4×4×4 k-mesh): from 5 s (bands at 18 k-points) to 13 s (bands at 62 k-points) on 4 vCPUs, summing to 36 s.", "r²SCAN+SOC single point with band energies (7 atoms, 4×4×4 k-mesh, with a search for the band edges over many further k-points): 13 s on 16 vCPUs (Intel Xeon).", "Together these used 6.9 vCPU-minutes."]}}